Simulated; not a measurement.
{"formula": "WO3", "space_group": "P-42_1m", "property": "point defect", "of": {"defect": "C on O's site", "site": ["O", "4e", 0.2437, 0.7437, 0.5093]}, "method": {"name": "HSE06 supercell at one k-point, with the atoms held where r²SCAN left them after a search in PBEsol, and corrected for its size", "program": "VASP 6.6.1, with our DFT code for the band gap and the permittivities, and pydefect 0.10.1 for the correction", "known_error": "Only two deep acceptors' levels were checked, which were 0.06 and 0.13 eV deeper than measured."}, "notes": ["A shallow level's depth isn't the hybrid's own, since the model takes its mass and permittivity from the study in r²SCAN. In such a compound of W, HSE06's gap may be too wide as well as too narrow, and the levels' depths err with it.", "The remaining notes are on the crystal's structure and ground state.", "The gap in r²SCAN is typically 20 to 30% too narrow, by our tests."], "caution": "Some of these results are doubtful; see the notes after them.", "values": {"host_band_gap_eV": 2.48, "stable_charges": [4, 3, 2, 1, 0], "further_charges_may_be_stable": true, "transition_levels": [{"charges": "+4/+3", "above_valence_band_eV": 2.31, "below_conduction_band_eV": 0.17, "kind": "shallow donor"}, {"charges": "+3/+2", "above_valence_band_eV": 2.38, "below_conduction_band_eV": 0.1, "kind": "shallow donor"}, {"charges": "+2/+1", "above_valence_band_eV": 2.44, "below_conduction_band_eV": 0.04, "kind": "shallow donor"}, {"charges": "+1/0", "above_valence_band_eV": 2.47, "below_conduction_band_eV": 0.01, "kind": "shallow donor"}]}, "structure": {"cell": {"a": 7.563, "c": 3.901}, "sites": [["W", "4e", 0.2309, 0.7309, 0.0599], ["O", "4e", 0.2437, 0.7437, 0.5093], ["O", "8f", 0.0057, 0.2509, 0.005]], "relaxed_in": "r²SCAN", "starting_structure": "a calculated one from the Materials Project"}, "ground_state": {"method": "r²SCAN", "program": "our DFT code", "energy_above_hull_meV_per_atom": 0, "magnetic_order": "none"}, "notes_on_the_results": {"notes": ["The perfect crystal gains by a distortion that a defect or a carrier set off in another calculation, so it is probably unstable at 0 K, and these numbers are for the undistorted form.", "Charges from +4 to −2 were calculated, in a supercell of 64 atoms whose images lie 10.7 Å apart. There, at one mean-value k-point, away from Γ, VASP relaxed 21 defect structures with PBEsol, and then, with r²SCAN, the best at each charge that the defect held. A relaxation stops, often at its first step in the second functional, once it is predicted to gain under 4 meV more in the first or 8 meV in the second, and that gain is counted. One that runs out of steps may have up to 50 meV left. The size correction (after Kumagai and Oba) uses a static permittivity of 11 to 32 by axis. Of two sites it is on the one that is lowest at a charge of −2, by 0.00 eV in PBEsol. Its other charges were started only there, and on another site its levels may differ.", "VASP then ran HSE06 on two of the defect's structures and on the perfect cell, with the atoms held. Those are the states that were stable in r²SCAN or might become so, and the hybrid hasn't tested any other charge. The valence-band top is the perfect cell's highest level, moved by r²SCAN's step from its k-point to the true top, and the gap of 2.5 eV is HSE06's by our DFT code. These values leave out spin–orbit coupling, which narrows the ground state's gap by 0.07 eV.", "As the Fermi level rises through the gap, the defect's charge goes from +4 to +3, then +2, then +1, then 0. (+4/+3) is shallow: no deeper state of its electron was found, and a hydrogen-like model with a calculated band mass of 0.38 free-electron masses binds it by roughly 0.17 eV. (+3/+2) is shallow: no deeper state of its electron was found, and a hydrogen-like model with a calculated band mass of 0.38 free-electron masses binds it by roughly 0.095 eV. (+2/+1) is shallow: no deeper state of its electron was found, and a hydrogen-like model with a calculated band mass of 0.38 free-electron masses binds it by roughly 0.042 eV. (+1/0) is shallow: no deeper state of its electron was found, and a hydrogen-like model with a calculated band mass of 0.38 free-electron masses binds it by roughly 0.011 eV. No negative state was found to be stable in the gap.", "Counting from the valence-band top, the study from r²SCAN's energies, in the same gap, has (+4/+3) shallow, about 0.17 eV from the conduction-band bottom by a hydrogen-like model; (+3/+2) shallow, about 0.095 eV from the conduction-band bottom by a hydrogen-like model; (+2/+1) shallow, about 0.042 eV from the conduction-band bottom by a hydrogen-like model; (+1/0) shallow, about 0.011 eV from the conduction-band bottom by a hydrogen-like model.", "At a charge of +4, it has 2 O at 1.28 Å, where O had 1 W at 1.76 Å (of which 1 W is now 2.17 Å away), and lies 1.3 Å off the site, and one O atom has moved 1.2 Å towards the defect's site.", "In HSE06 some of the charge is in a band at a charge of +3, so that state is left out.", "At a charge of +4, HSE06 leaves a force of 0.8 eV/Å, net of any in the perfect cell, on an atom, so that state might gain up to some tenths of an eV by relaxing.", "These further numbers aren't settled. A state at a charge of +3 isn't counted, since some of the charge is in a band. If it is counted, then by HSE06's own states, at +4 and +3, (+4/+3) lies 0.14 eV inside the conduction band. The energy of so spread an electron depends on the cell. At its one k-point, the perfect crystal's lowest empty level lies 0.40 eV above the conduction-band bottom, and the electron gains up to 0.15 eV by exchange with itself.", "No charge more positive than +4 was calculated, though it may reach one, so a level may be missing. Only the nearest neighbours are listed, so longer bonds may be left out.", "Another form of this crystal is 4 meV per atom lower, so this one may be unstable to a distortion that this supercell can't hold."]}, "run_times": {"this_property": ["Our DFT code, r²SCAN single point (16 atoms, 54 k-points): 10 s on 4 vCPUs (AMD EPYC).", "Our DFT code, HSE06 single point with band energies (16 atoms, 54 k-points, bands at 1 k-point): 31 s on 16 vCPUs (AMD EPYC).", "Our DFT code, r²SCAN single point with band energies (16 atoms, 108 k-points, bands at 4 k-points): 14 s on 4 vCPUs (AMD EPYC).", "Our DFT code, r²SCAN DFPT Γ-point phonons, permittivity and Born charges with their ground state (16 atoms, 72 k-points, further k-points of its own for the field's response): 56 s on 16 vCPUs (AMD EPYC).", "pydefect, finite-size charge corrections, 29 runs: 2 to 5 s each on 4 vCPUs (AMD EPYC), summing to 78 s.", "Its runs, timed or not, include those on the perfect crystal, and the semilocal search for the defect's structures."]}}